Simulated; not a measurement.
{"formula": "Sc2TeO6", "space_group": "P4_2/mnm", "property": "doping limits", "method": {"name": "r²SCAN supercells of the charged native defects, at one k-point, corrected for their size, and set against HSE06's band edges", "program": "VASP 6.6.1, with our DFT code for the band edges and the permittivity, and pydefect 0.10.1 for the correction", "known_error": "Where two crystals' limits differed by 0.75 eV or more, the one with the lower value had reached the higher measured carrier density in 26 of 26 p-type pairs, mostly against three oxides, and 36 of 47 n-type ones, and in wide gaps the limits can be too hopeful by 0.7 eV or more."}, "notes": ["The limits are from vacancies of Sc, Te and O; the vacancy of a whole TeO₆ ion; interstitial Sc, Te and O; the antisites O on Sc, O on Te, Sc on O, Te on O, Te on Sc and Sc on Te. Net charges are in brackets, with any spin. With its electrons paired, each is taken at its usual charges, or, if it has none, at growing charges of both signs, up to one that is too great for it, and beyond 4 only as far as its ions' full charges lead. Unpaired electrons are tried where one of those states has a level for them. A listed state needn't be the defect's stable one anywhere in the gap, and at a high charge may include carriers that the host traps beside it. No molecular ion was calculated as an interstitial. The supercell has 72 atoms, and its images lie 9.5 Å apart. There, at one mean-value k-point, away from Γ, VASP relaxed 113 defect structures with PBEsol, and then, with r²SCAN, each defect's best at each charge that it held. A relaxation stops, often at its first step in the second functional, once it is predicted to gain under 4 meV more in the first or 8 meV in the second, and that gain is counted. One that runs out of steps may have up to 50 meV left. The size correction (after Kumagai and Oba) uses a static permittivity of 14.7 to 15.6 by axis.", "A limit is the Fermi level at which the first of these native defects costs nothing, and says nothing of whether a dopant dissolves or is shallow.", "The remaining notes are on the crystal's structure and ground state.", "The gap in r²SCAN is typically 20 to 30% too narrow, by our tests."], "caution": "Some of these results are doubtful; see the notes after them.", "structure": {"cell": {"a": 4.739, "c": 9.46}, "sites": [["Sc", "4e", 0, 0, 0.3351], ["Te", "2a", 0, 0, 0], ["O", "4f", 0.2889, 0.2889, 0], ["O", "8j", 0.3117, 0.3117, 0.3463]], "relaxed_in": "r²SCAN", "starting_structure": "a calculated one from the Alexandria database"}, "values": {"host_band_gap_eV": 4.35, "p_type_limit_above_valence_band_eV": 1.38, "n_type_limit_below_conduction_band_eV": 1.0, "growth_for_these_limits": "the best for each doping"}, "ground_state": {"method": "r²SCAN", "program": "our DFT code", "energy_above_hull_meV_per_atom": 11, "magnetic_order": "none"}, "notes_on_the_results": {"notes": ["Aligned by the mean electrostatic potential, HSE06's valence-band top lies 0.79 eV below r²SCAN's, and its conduction-band bottom 0.48 eV above r²SCAN's, whose gap is 3.08 eV with the supercell's settings. These values leave out spin–orbit coupling, which hardly changes the ground state's gap. The chemical potentials are bounded by the crystal's competing phases, calculated in our DFT code with r²SCAN at 0 K, and by O₂ at 1000 K and 1 bar, with free energies from CODATA and the NIST-JANAF tables. Any lower form of its own formula is ignored.", "p-type limit: 1.38 eV, counted from the valence-band top into the gap. With the Fermi level there, Te on Sc (3+) costs nothing. This is in the growth that favours p-type doping most, with chemical potentials, counted from the elements at 0 K, of −8.13 eV for Sc, −1.31 eV for Te and −1.10 eV for O, in equilibrium with O₂ gas at 1000 K and 1 bar and solid Sc₆TeO₁₂ (structure by analogy). The limit depends on how stable solid Sc₆TeO₁₂ really is, for which only a predicted structure was used.", "In that growth, with the Fermi level at the valence-band top, the formation energies, in the order in which the donors would pin it, are −4.14 eV for Te on Sc (3+), −2.14 eV for Te on Sc (2+, spin 1/2), −1.84 eV for interstitial Sc (3+), −0.60 eV for Te on Sc (+), −1.10 eV for the O vacancy (2+), −2.96 eV for interstitial Te (6+), −1.64 eV for interstitial Te (5+, spin 1/2), −1.86 eV for Te on O (6+), −1.04 eV for interstitial Te (4+), −1.12 eV for Te on O (5+, spin 1/2), −0.46 eV for Te on O (4+), −0.47 eV for Sc on O (5+), 0.12 eV for the TeO₆ vacancy (6+), 0.28 eV for Sc on O (4+, spin 1/2), 0.93 eV for Sc on O (3+), 1.11 eV for interstitial Te (3+, spin 1/2), 1.41 eV for Te on O (3+, spin 1/2), 0.96 eV for interstitial Sc (2+, spin 1/2), 0.72 eV for the O vacancy (+, spin 1/2), 3.11 eV for Te on O (2+), 3.40 eV for Sc on O (2+, spin 1/2), 5.33 eV for Sc on O (+), 5.72 eV for Te on O (+, spin 1/2), 7.59 eV for O on Sc (+) and 12.07 eV for O on Te (+, spin 1/2). Te on Sc (3+) has 6 O at 1.93 to 1.96 Å, where Sc had 6 O at 2.09 to 2.13 Å.", "n-type limit: 1.00 eV, counted from the conduction-band bottom into the gap. With the Fermi level there, Sc on Te (3−) costs nothing. This is in the growth that favours n-type doping most, with chemical potentials, counted from the elements at 0 K, of −8.29 eV for Sc, −0.99 eV for Te and −1.10 eV for O, in equilibrium with O₂ gas at 1000 K and 1 bar and solid Sc₂Te₅O₁₃ from the Materials Project.", "In that growth, with the Fermi level at the conduction-band bottom, the formation energies, in the order in which the acceptors would pin it, are −2.99 eV for Sc on Te (3−), −2.97 eV for the Sc vacancy (3−), −0.81 eV for interstitial O (2−), −0.83 eV for the Te vacancy (6−), −0.19 eV for O on Sc (3−), 0.02 eV for Sc on Te (2−, spin 1/2), 0.98 eV for the Te vacancy (5−, spin 1/2), 0.95 eV for the Sc vacancy (2−, spin 1/2), 1.90 eV for O on Sc (2−, spin 1/2), 3.94 eV for O on Te (4−), 4.36 eV for Te on O (4−), 1.32 eV for interstitial O (−, spin 1/2), 5.04 eV for O on Te (3−, spin 1/2), 5.30 eV for Sc on O (3−), 6.57 eV for Te on O (2−), 6.68 eV for Sc on O (2−, spin 1/2), 7.70 eV for O on Te (2−), 4.45 eV for O on Sc (−), 6.67 eV for Sc on O (−) and 10.33 eV for O on Te (−, spin 1/2). Where a defect costs more at a greater charge, by these energies it never takes that charge with the Fermi level in the gap. Sc on Te (3−) has 6 O at 2.09 Å, where Te had 6 O at 1.93 Å.", "HSE06 often falls short in a gap this wide. DD-RSH-CAM, a hybrid whose exact exchange follows the crystal's screening in r²SCAN, puts the band edges 6.0 eV apart, by our DFT code and without spin–orbit coupling. In oxides that is often 0.5 eV or more too wide. With its edges in place of HSE06's, the same defects would give a p-type limit of 2.34 eV and an n-type limit of 1.65 eV. In our tests on four oxides and nitrides, published n-type limits lay within about 0.2 eV of DD-RSH-CAM's, and three p-type ones between the two hybrids'.", "O on Sc (3+), O on Sc (2+), O on Te (2+), Te on O (8+) and Te on O (7+) are left out, since each doesn't hold that charge here, and takes electrons from the valence band or from distant atoms. O on Sc (5−), O on Sc (4−), O on Te (6−), O on Te (5−), Te on O (−) and Te on O (3−) are left out, since each doesn't hold that charge here, and gives electrons to the conduction band or to distant atoms. Whether a defect holds a charge was tested only in PBEsol or r²SCAN, so a state that is left out might be held with the Fermi level between r²SCAN's band edge and HSE06's. One of the runs for each of O on Sc (5−) and O on Te (6−) gave no usable energy, so a cheaper form may have been missed. A hole or an electron in a wide orbital that is made of a band's own states is taken to move with that band's edge from r²SCAN to HSE06. The formation energies above include that change, which is 0.79 eV for the Sc vacancy (2−, spin 1/2).", "The remaining notes are on the crystal's structure and ground state.", "The crystal lies 11 meV per atom above another structure of this formula, one from the Materials Project in space group P321."]}, "run_times": {"this_property": ["Our DFT code, r²SCAN single point (18 atoms, 75 k-points): 12 s on 4 vCPUs (Intel Xeon).", "Our DFT code, HSE06 single point with band energies (18 atoms, 32 k-points, bands at 1 k-point): 21 s on 16 vCPUs (AMD EPYC).", "Our DFT code, r²SCAN single point with band energies (18 atoms, 108 k-points, bands at 4 k-points): 21 s on 4 vCPUs (Intel Xeon).", "Our DFT code, r²SCAN DFPT Γ-point phonons, permittivity and Born charges with their ground state (18 atoms, 75 k-points, further k-points of its own for the field's response): 21 s on 16 vCPUs (AMD EPYC).", "pydefect, finite-size charge corrections, 156 runs: 1 to 4 s each on 4 vCPUs, summing to 5.6 min.", "Our DFT code, r²SCAN DFPT permittivity and Born charges with their ground state (18 atoms, 75 k-points, further k-points of its own for the field's response): 22 s on 16 vCPUs (Intel Xeon).", "Our DFT code, RPA@r²SCAN dielectric matrix at one q-point with its ground state (18 atoms, 4 k-points, 886 empty bands, 150 eV screening cutoff): 30 s on 16 vCPUs (Intel Xeon).", "Our DFT code, DD-RSH-CAM single point (18 atoms, 32 k-points): 41 s on 16 vCPUs (AMD EPYC).", "Our DFT code, DD-RSH-CAM's screened stand-in single point with band energies (18 atoms, 32 k-points, bands at 1 k-point): 49 s on 16 vCPUs (Intel Xeon).", "Its runs, timed or not, include those on the perfect crystal, and any on an element, but not those behind its hull of competing phases."]}}